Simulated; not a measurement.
{"formula": "HfMoSi", "space_group": "Pnma", "property": "optical response and colour of a metal", "method": {"name": "r²SCAN", "program": "dft", "known_error": "In our tests on 21 metals, its reflectance near 633 nm missed the measured one by 4 percentage points in the median, but by 19 to 28 in copper, TiN and AuAl₂, and in an earlier test by 38 in VN."}, "notes": ["The spectrum is that of independent particles, without local fields or spin–orbit coupling. The free electrons' damping isn't calculated, but taken as 0.1 eV. The transitions between bands are smeared by 0.1 eV, and their lifetimes, which would smooth peaks and dips, are left out.", "A reflectance is a flat surface's at normal incidence, and the colour is that of its mirror reflection in daylight. They and ε are means over polarisations. The film is free-standing and has that mean ε, and the sunlight is AM1.5G. The sphere is far smaller than the wavelength, and a value for a range is a mean over photon energy.", "The lowest plasmon is taken as the first energy at which ε₁ rises through zero with an ε₂ under 2, or under 5 if that zero is sharp. The strongest peak of energy loss can lie far higher. Over 8 eV ε₁ often grazes zero, so the plasmon can be many eV wide, and another zero could have counted. Its energy hasn't been tested against measurement."], "values": {"unscreened_plasma_energy_of_free_electrons_eV": 3.08, "least_unscreened_plasma_energy_over_polarisations_eV": 2.81, "polarisation_of_plasmon_and_onset": "along a", "lowest_plasmon_eV": 20.93, "interband_onset_eV": null, "reflectance_percent": {"450 nm": 50, "550 nm": 54, "633 nm": 51, "650 nm": 52}, "permittivity_at_633_nm": {"ε1": 7.9, "ε2": 22}, "interband_ε2": {"0.5 eV": 63, "0.75 eV": 45, "1 eV": 31, "1.25 eV": 26, "1.5 eV": 23, "2 eV": 22, "3 eV": 17, "5 eV": 10}, "colour_CIELAB": {"L*": 78, "a*": -3, "b*": 2, "C*": 3}, "sunlight_absorbed_by_an_opaque_piece_percent": 45, "daylight_through_a_10_nm_film_percent": 19, "width_of_hyperbolic_range_eV": 0.0, "absorption_of_a_small_sphere_in_water_um2_per_um3": {"400 to 700 nm": 11, "700 to 1350 nm": 4.9}, "mean_interband_ε2_from_800_to_2500_nm": 36}, "structure": {"cell": {"a": 6.928, "b": 3.486, "c": 8.174}, "sites": [["Hf", "4c", 0.044, 0.25, 0.1674], ["Mo", "4c", 0.1338, 0.25, 0.5625], ["Si", "4c", 0.2565, 0.25, 0.8631]], "relaxed_in": "r²SCAN", "starting_structure": "a calculated one from the Materials Project"}, "ground_state": {"method": "r²SCAN", "program": "dft", "energy_above_hull_meV_per_atom": 0, "magnetic_order": "none"}, "notes_on_the_results": {"notes": ["The free electrons' plasma energy is 3.08 eV (3.3 along a, 2.8 along b and 3.1 along c). The plasmon is given for light polarised along a, where the crystal conducts best. That polarisation's ε₁ first rises through zero at 1.13 eV, but with an ε₂ of 31 that is too damped to count as a plasmon. The lowest zero that is sharp, or has little loss, is the plasmon at 20.93 eV.", "For light polarised along a, the ε₂ of the transitions between bands is already over 1 at 0.3 eV, the lowest energy that is looked at, so no onset is given. A clear window, in which it stays under 1 just above the plasmon, is looked for only where the plasmon lies under 5 eV.", "At 633 nm, depending on the polarisation, it reflects 53% along a, 50% along b and 51% along c, a contrast of 3 points.", "The absorption of a small sphere of it in water has no strong, clear peak between 0.5 and 5 eV, but rises to 50 μm² per μm³ by 5 eV. The sphere's plasmon needs ε₁ near −3.5 and a small ε₂.", "From 6.79 eV to 8 eV, the highest that is looked at, ε₁ is negative for one polarisation and positive for another, and that is the widest of several such stretches. But to count as hyperbolic it has to be larger in size than ε₂ in both, and no such range is 0.05 eV wide. Within that stretch it comes nearest at 7.48 eV, where ε is −1.1 + 7.8i along a, −0.58 + 8.0i along b and 1.0 + 6.8i along c."]}, "run_times": {"this_property": ["r²SCAN single point with independent-particle optics (12 atoms, 300 k-points, 100 empty bands): 42 min on 4 vCPUs (AMD EPYC)."]}}